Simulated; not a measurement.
{"formula": "AgAlTeS", "space_group": "I2_12_12_1", "property": "Seebeck coefficient against doping and temperature", "of": {"carriers": "electrons"}, "method": {"name": "Boltzmann equation at a constant relaxation time, on HSE06's bands with spin–orbit coupling, as our own script fitted them to its levels and r²SCAN's", "program": "The DFT code and BoltzTraP2 26.3.1", "known_error": "In our only tests with gaps over 1 eV in r²SCAN, on three oxides and TiCoSb, whose gaps reach 2.2 eV, it fell short of all 14 measured coefficients, typically by a third."}, "notes": ["BoltzTraP2 interpolated the bands from 225 k-points that symmetry leaves distinct, and misses further points near the edges by about 1 meV.", "Each mass is that of one parabolic band with as many electrons and the same conductivity or Seebeck coefficient.", "The values without an axis are for grains of all orientations side by side.", "While one sign of carrier conducts, the coefficient depends on how the relaxation time changes with energy, and not on its length. The second set of values has scattering in proportion to the density of states, which in doped crystals missed measurements by more, nearly always falling short, and sometimes had the wrong sign.", "The highest power factor is sought among the dopings of 10¹⁷ to 10²¹ per cm³ that give the coefficient the carriers' own sign, and leave the Fermi level within 0.5 eV of the gap.", "Doping only moves the Fermi level in the static crystal's bands, which is crude at 10²¹ per cm³. Phonon drag and polarons are left out, and whether the crystal can be so doped or so heated isn't calculated.", "The remaining notes are on the crystal's structure and ground state.", "r²SCAN+rVV10 puts Cu's and Ag's filled d levels too high, so such a compound's gap is typically 0.6 to 1.1 eV too narrow, and can close."], "caution": "Some of these results are doubtful; see the notes after them.", "values": {"net_doping_per_cm3": [1e+18, 1e+19, 1e+20, 1e+21], "seebeck_coefficient_microvolt_per_K": {"300 K": [-303, -128, -35, null], "600 K": [-394, -206, -69, null], "900 K": [-450, -257, -100, null]}, "seebeck_coefficient_with_scattering_by_density_of_states_microvolt_per_K": {"300 K": [-252, -89, -16, null], "600 K": [-340, -156, -34, null], "900 K": [-393, -202, -53, null]}, "seebeck_coefficient_by_axis_microvolt_per_K": {"a": {"300 K": [-303, -128, -35, null], "600 K": [-394, -205, -68, null], "900 K": [-450, -257, -100, null]}, "b": {"300 K": [-303, -129, -35, null], "600 K": [-395, -206, -69, null], "900 K": [-451, -258, -100, null]}, "c": {"300 K": [-303, -128, -35, null], "600 K": [-394, -206, -69, null], "900 K": [-450, -258, -100, null]}}, "conductivity_over_relaxation_time_1e18_per_ohm_m_s": {"300 K": [0.12, 1.2, 9.6, null], "600 K": [0.11, 1.1, 9.4, null], "900 K": [0.11, 1.0, 9.2, null]}, "conductivity_over_relaxation_time_by_axis_1e18_per_ohm_m_s": {"a": {"300 K": [0.11, 1.0, 8.5, null], "600 K": [0.1, 0.99, 8.4, null], "900 K": [0.095, 0.93, 8.1, null]}, "b": {"300 K": [0.12, 1.1, 9.3, null], "600 K": [0.11, 1.1, 9.1, null], "900 K": [0.1, 1.0, 8.9, null]}, "c": {"300 K": [0.14, 1.3, 11, null], "600 K": [0.13, 1.3, 11, null], "900 K": [0.12, 1.2, 10, null]}}, "fermi_level_above_the_conduction_band_bottom_eV": {"300 K": [-0.02, 0.06, 0.3, null], "600 K": [-0.11, 0.03, 0.29, null], "900 K": [-0.21, -0.02, 0.28, null]}, "conductivity_mass_in_electron_masses": {"300 K": [0.23, 0.24, 0.29, null], "600 K": [0.25, 0.26, 0.3, null], "900 K": [0.26, 0.27, 0.31, null]}, "seebeck_mass_in_electron_masses": {"300 K": [0.22, 0.23, 0.25, null], "600 K": [0.23, 0.23, 0.25, null], "900 K": [0.24, 0.24, 0.26, null]}, "highest_power_factor_over_relaxation_time_1e10_W_per_m_K2_s": {"300 K": 1.9, "600 K": 5.3, "900 K": 9.5}, "doping_at_that_power_factor_per_cm3": {"300 K": 9e+18, "600 K": 3e+19, "900 K": 5e+19}, "seebeck_coefficient_at_that_power_factor_microvolt_per_K": {"300 K": -133, "600 K": -133, "900 K": -135}, "gap_of_these_bands_eV": 1.9}, "structure": {"cell": {"a": 5.844, "b": 6.264, "c": 11.018}, "sites": [["Ag", "4c", 0, 0.25, 0.0933], ["Al", "4c", 0, 0.25, 0.6125], ["Te", "4a", 0.2596, 0, 0.25], ["S", "4b", 0.25, 0.5547, 0]], "relaxed_in": "r²SCAN+rVV10", "starting_structure": "a calculated one from the Open Quantum Materials Database"}, "ground_state": {"method": "r²SCAN+rVV10", "program": "dft", "energy_above_hull_meV_per_atom": 66, "magnetic_order": "none"}, "notes_on_the_results": {"notes": ["The bands are r²SCAN's, corrected by a fit to HSE06's own levels at 54 k-points. Near the edges the fit misses a point that is left out of it by about 3 meV, on average.", "The bands have a gap of 1.90 eV, against a gap of 1.46 eV in r²SCAN with spin–orbit coupling.", "Within 0.3 eV of their bottom, the conduction bands have minima at Γ (one valley).", "A null Seebeck coefficient at one doping is where the Fermi level would lie over 0.5 eV beyond the gap, which wasn't calculated."]}, "run_times": {"this_property": ["r²SCAN single point, 2 runs (8 atoms): 8 s (48 k-points) and 12 s (200 k-points) on 4 vCPUs (AMD EPYC).", "r²SCAN single point with band energies, 3 runs (8 atoms, 48 k-points): from 8 s (bands at 15 k-points) to 18 s (bands at 76 k-points) on 4 vCPUs (AMD EPYC), summing to 35 s.", "r²SCAN+SOC single point with band energies, 5 runs (8 atoms, 48 k-points): from 10 s (bands at 13 k-points) to 31 s (bands at 120 k-points) on 16 vCPUs (AMD EPYC), summing to 87 s.", "r²SCAN+SOC single point with band energies (8 atoms, 48 k-points, bands at 6 k-points): 20 s on 4 vCPUs (AMD EPYC).", "Gaussian-process model of a hybrid's correction to the bands, 3 runs: 1 to 2 s each on 4 vCPUs (AMD EPYC), summing to 4 s.", "HSE06+SOC single point with band energies, 2 runs (8 atoms, 16 k-points, light settings): 1.9 min (bands at 20 k-points) and 2.1 min (bands at 28 k-points) on 16 vCPUs (AMD EPYC).", "BoltzTraP2, band interpolation and Boltzmann transport (8 atoms, 10 bands, 225 irreducible k-points): 6 s on 4 vCPUs (AMD EPYC).", "BoltzTraP2, band interpolation and search for valleys (8 atoms, 10 bands, 225 irreducible k-points): 3 s on 4 vCPUs (AMD EPYC).", "Together these used 93 vCPU-minutes."]}}